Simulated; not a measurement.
{"formula": "La5RhAu2", "space_group": "Pbam", "property": "orbital make-up of the electronic states", "method": {"name": "r²SCAN, with Löwdin's projections of the states", "program": "our DFT code", "known_error": "In our tests on 61 crystals, our DFT code and VASP agreed within 0.05 eV on a centre and 1 point on a share nine times in ten, but another choice of orbitals often changes a share by 10 to 60% of itself, and typically moves a centre by 0.1 eV, or by 0.3 for an early metal's d and 0.7 for a metal's p."}, "notes": ["Our DFT code projects the states on free atoms' orbitals, made orthogonal by Löwdin's method, and our own script averages over energy, so counts and shares are approximate.", "A shell's centre is the mean energy of the middle 80% of its filled states, over all its element's atoms, and its marks are the means around their 10% and 90% points. Its count includes its share of the bonds, so a formally empty shell has one too.", "Energies are from the Fermi level, and states are counted down to −12 eV, or −17 for La 5d. A shell may have gaps between its marks, so its centre is a mean and needn't be a level. Weight in a distant band can pull a mark far out, and the centre too.", "Densities of states are of both spins, and are converged to about 5%, except beside narrow peaks and in dips. Those at the Fermi level are averaged over about 0.1 eV, so beside a steep edge they take in its tail.", "The rest of the states lies in shells that aren't named, such as most elements' outer s, or in no orbital, as between the atoms. Most metals' empty p shells aren't projected on, so their neighbours' counts and shares take in part of that weight.", "The d shell of La is wide enough to take in part of the neighbours' states, so its weight in the filled states and at the Fermi level can be too high.", "The f shell of La is empty in the free atom, so its count is mixed in from other states, and its weight in the filled states and at the Fermi level depends much on the projection.", "These states are calculated without spin–orbit coupling, which would split Au 5d."], "caution": "The crystal's structure or ground state is in some doubt; see the notes after the results.", "values": {"filled_shells": {"La 5d": {"electrons_per_atom": 2.2, "centre_eV": -1.71, "lower_mark_eV": -4.6, "upper_mark_eV": -0.2}, "La 4f": {"electrons_per_atom": 0.2, "centre_eV": -1.83, "lower_mark_eV": -4.6, "upper_mark_eV": -0.1}, "Rh 4d": {"electrons_per_atom": 8.3, "centre_eV": -3.08, "lower_mark_eV": -3.4, "upper_mark_eV": -2.7}, "Au 5d": {"electrons_per_atom": 9.5, "centre_eV": -4.95, "lower_mark_eV": -5.2, "upper_mark_eV": -4.7}}, "states_at_the_fermi_level_per_eV_per_atom": 1.01, "mean_states_per_eV_per_atom_in_ranges_from_the_fermi_level": {"−1.5 to 0 eV": 0.75, "−0.3 to 0 eV": 0.98, "0 to 0.3 eV": 1.12, "0 to 1.5 eV": 1.42}, "shares_at_the_fermi_level_percent": {"La 5d": 71, "La 4f": 8, "Rh 4d": 2, "Au 5d": 2, "the rest": 17}, "states_at_the_fermi_level_per_eV_per_atom_of_its_element": {"La 5d": 1.14, "La 4f": 0.13, "Rh 4d": 0.18, "Au 5d": 0.064}}, "structure": {"cell": {"a": 9.253, "b": 12.389, "c": 4.173}, "sites": [["La", "2a", 0, 0, 0], ["La", "4g", 0.144, 0.2946, 0], ["La", "4h", 0.1789, 0.5792, 0.5], ["Rh", "2c", 0, 0.5, 0], ["Au", "4h", 0.0746, 0.8226, 0.5]], "relaxed_in": "r²SCAN", "starting_structure": "a calculated one from the Alexandria database"}, "ground_state": {"method": "r²SCAN", "program": "our DFT code", "energy_above_hull_meV_per_atom": 13, "magnetic_order": "none"}, "notes_on_the_results": {"notes": ["Within 1.5 eV of the Fermi level the density of states, per eV and atom and averaged over about 0.1 eV, is highest (1.98) at +1.35 eV. Within 1.5 eV of the Fermi level it is lowest (0.48) at −0.90 eV.", "The remaining notes are on the crystal's structure and ground state.", "The crystal lies 13 meV per atom above another structure of this formula, one built by analogy with a form of La₅RhSb₂, in space group Pnma."]}, "run_times": {"this_property": ["Our DFT code, r²SCAN single point with density of states (16 atoms, 108 k-points, 672-point k-mesh for the density of states): 71 s on 16 vCPUs (AMD EPYC)."]}}